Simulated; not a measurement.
{"formula": "LiPuF6", "space_group": "R-3", "property": "relaxed structure and formation energy", "method": {"name": "r²SCAN", "program": "dft", "known_error": "On compounds of Pa to Cm in our tests, with or without rVV10, it missed over 50 measured formation enthalpies by 0.07 to 0.08 eV per atom and 147 volumes by 2.2% on average."}, "notes": ["The values with spin–orbit coupling rest on a further run, with no atom moved and the spins started along c. All the others leave it out. With Pa to Cm we haven't tested the coupling's effect on the formation energy against measurement, and it can differ much between functionals and between programs.", "The hull is built from a list of measured and predicted phases of these elements, in the same method. Most of those were relaxed by a learned potential and then loosely by DFT, which in a few left the potential's cell as it was.", "In our tests the cohesive energies of Th to Cm missed by up to 1 eV per atom.", "The density takes Pu's mass number as 244.", "The formation energy is relative to bcc Li, distorted δ-Pu (not its usual form, antiferromagnetic in r²SCAN, unlike the real metal) and F₂ molecules.", "Our list of phases has no other structure of this formula, so none was compared.", "A partly filled 5f shell has several states in r²SCAN, and a calculation can end in one that is up to 0.1 eV per atom above the lowest, with another gap and another ranking of the magnetic orders.", "The moments on plutonium are the spins alone, without the orbital moment, which opposes the spin and is usually as large or larger. The real moments on plutonium, and their order, may be quite different, or they may vanish.", "Plutonium has no stable isotope, so this crystal is radioactive.", "r²SCAN can choose the wrong magnetic order, or give one to a crystal that really has none."], "caution": "Some of these results are doubtful; see the notes after them.", "structure": {"cell": {"a": 5.173, "c": 14.265}, "sites": [["Li", "3a", 0, 0, 0], ["Pu", "3b", 0, 0, 0.5], ["F", "18f", 0.007, 0.3664, 0.7494]], "relaxed_in": "r²SCAN", "before_relaxation": {"source": "a calculated one from the Alexandria database", "space_group": "R-3", "cell": {"a": 5.37, "c": 14.474}, "sites": [["Li", "3a", 0, 0, 0], ["Pu", "3b", 0, 0, 0.5], ["F", "18f", 0.0029, 0.3839, 0.7501]]}}, "values": {"formation_energy_eV_per_atom": -3.379, "energy_above_hull_meV_per_atom": 0, "cohesive_energy_eV_per_atom": 4.64, "band_gap_eV": 1.62, "gap_is_direct": true, "least_direct_gap_eV": 1.62, "density_g_per_cm3": 5.5, "volume_Å3_per_atom": 13.78, "magnetic_order": "ferromagnetic", "kind_of_order_is_decided_in_this_method": false, "net_moment_μB_per_formula_unit": 3.0, "formation_energy_with_spin_orbit_eV_per_atom": -3.427, "band_gap_with_spin_orbit_eV": 1.57, "dimensions_of_bonding": 3, "is_polar": false, "nearest_neighbours_Å": {"Li–F": 2.01, "Pu–F": 2.06}, "neighbours": {"Li": "6 F at 2.01 Å [LiF₆ octahedron]", "Pu": "6 F at 2.06 Å [PuF₆ octahedron]", "F": "1 Li at 2.01 Å and 1 Pu at 2.06 Å"}, "shortest_distances_of_other_pairs_Å": {"Li–Pu": 3.82}, "lowest_mixture_of_other_formulas": [{"formula": "Li2PuF6", "space_group": "P-31m", "share_of_atoms": 0.562, "formation_energy_eV_per_atom": -3.577, "structure_is_from": "OQMD"}, {"formula": "PuF6", "space_group": "Pnma", "share_of_atoms": 0.438, "formation_energy_eV_per_atom": -2.986, "structure_is_from": "Alexandria"}], "energy_above_that_mixture_meV_per_atom": -60}, "notes_on_the_results": {"notes": ["DFT reaches this structure both by itself and after a learned potential has taken the relaxation's first steps. No distortion of lower symmetry was looked for, except any that an order of spins or orbitals brings, so the crystal may be unstable against one.", "Through its 6 F, Li shares corners with 6 Pu. Through its 6 F, Pu shares corners with 6 Li.", "The relaxed crystal is itself among the listed phases, one from OQMD.", "The magnetic order is undecided, since the lowest states are too close to rank with confidence.", "The band gap is direct, at the zone-boundary point k = (0.5, 0, 0.5). Both edges of the gap belong to the majority spin. The conduction bands are as low at the zone-boundary point k = (0, 0.5, 1), to within 0.01 eV. r²SCAN puts the filled 5f levels of plutonium too high and the empty ones too low, so the real gap may be much wider than r²SCAN's, as it was by 1.5 to 2 eV in our tests of three dioxides. Here k is in the reciprocal axes of the conventional cell."]}, "run_times": {"relaxation_and_ground_state": ["The learned potential PET-OMat, first guess at the structure, which DFT may not use (8 atoms): 12 s on 4 vCPUs (AMD EPYC).", "r²SCAN single point, 9 runs: from 9 s (8 atoms, 196 k-points, light settings) to 83 s (8 atoms, 100 k-points, spin-polarised, light settings) on 4 vCPUs (Intel Xeon), summing to 4.7 min.", "r²SCAN single point, 10 runs (spin-polarised): from 9 s (8 atoms, 4×4×4 k-mesh) to 5.3 min (16 atoms, 196 k-points) on 16 vCPUs (Intel Xeon), summing to 13 min.", "r²SCAN relaxation, 5 runs (spin-polarised): from 23 s (8 atoms, 7×7×7 k-mesh, 2 steps) to 90 s (16 atoms, 48 k-points, 5 steps) on 16 vCPUs, summing to 4.2 min.", "r²SCAN single point with band energies, 2 runs (8 atoms, 7×7×7 k-mesh, spin-polarised): 2.7 min (bands at 264 k-points) and 2.8 min (bands at 60 k-points) on 16 vCPUs (Intel Xeon).", "r²SCAN single point with band energies (8 atoms, 60 k-points, bands at 15 k-points, spin-polarised): 3.1 min on 4 vCPUs (Intel Xeon).", "r²SCAN+SOC single point with band energies (8 atoms, 60 k-points, bands at 15 k-points): 44 s on 16 vCPUs (Intel Xeon).", "Together these used 6.8 vCPU-hours."]}}